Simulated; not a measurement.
{"film": "amorphous In–Ga–Zn oxide (In:Ga:Zn = 10:1:1)", "defect": "one added H", "method": "Plane-wave PAW DFT in VASP 6.6.1, with the potentials In_d, Ga_d_GW, Zn, O and H, at 450 eV, in a periodic amorphous cell of about 72 metal atoms, made self-consistent at the one k-point (¼, ¼, ¼). Each run begins with a rough one in PBEsol, which in a charged cell gives a BRMIX warning, as it starts from neutral atoms. Every run is a single point at a structure that r²SCAN relaxed in our DFT code, in a cell that a learned potential had quenched. A defect's structure is a minimum from a search about one site. It needn't be the lowest there, nor its charge the stable one. The cell has one defect for about 100 O, and a uniform background cancels any charge. Its O are matched to the perfect film's by the least movement, which also names any vacant site, and a distance from the defect is from the nearest of that site and its H. r²SCAN and LAK are meta-GGAs, and HSE06 is a screened hybrid. A shift is a core electron's binding energy, as XPS sees it, less its element's mean in the perfect cell. An initial-state shift has no hole, and is that of the depth of r²SCAN's 1s level, for the metals too. A shift with the hole comes from the cost in total energy of taking an electron from one atom's O 1s, In 3d, Ga 2p or Zn 2p shell and out of the cell, while the valence electrons relax, without spin, and the atoms and the other core electrons are held. That cost less the 1s level's depth is set against its mean over eight O, or two atoms of that metal, drawn at random from the perfect cell, and the difference is added to the initial-state shift. A defect's cell is aligned with the perfect one on the levels of the half of the atoms that lie furthest from the defect. The atoms described are any hydroxyl's O, the nearest metal to any H on metal and, where electrons are trapped, the nearby metal or pair of metals whose spheres gain most s electrons in r²SCAN. Beside an H, those must also match the metals that hold the electrons in our DFT code. If that leaves no O or no metal, the most changed one is added, which is that within 4 Å whose 1s level the defect moves most, up or down. In, Ga and Zn count as bonded to O within 2.65, 2.35 and 2.5 Å, and to H within 2.45, 2.2 and 2.25, and H to O within 1.3.", "film's_making": "The film is modelled by 7 cubic, periodic and stoichiometric cells of 177 atoms, with no surface and no hydrogen of their own. A learned potential cooled each from a melt, at 30 K/ps from 1,900 to 700 K, at no pressure. Most compositions were cooled more slowly, but those like this one then tend to crystallise. 1 more of this film's cells was dropped for beginning to crystallise. r²SCAN relaxed the cells to zero pressure, though a cube keeps a shear stress of about 1 GPa, and aged them: it put a vacancy (neutral, and +2) or a proton at each O, or a hydride beside each metal atom, relaxed, undid that and relaxed again, and kept any form that was over 0.04 eV lower with no O–O or metal–metal bond. A wider search can still find lower ones. A sputtered or ALD film isn't made so, and its structure may differ.", "known_errors": "An initial-state shift can have the wrong sign beside a defect: in our first 450 or so defects, r²SCAN's hole added 0.4 to 1.0 eV at a hydroxyl, and took 0.3 to 1.0 eV from a metal with trapped electrons, 0.2 ± 0.1 from a hydride's metal and 0.1 ± 0.2 from an O beside a vacancy. Beside a charged defect that was alone, with no free carriers, the shifts would be roughly 0.2 eV higher for each positive charge and lower for each negative one, which can be 100% of them, and that isn't added. The few drawn atoms leave the zero of the shifts with a hole unsure by about 0.04 eV, or 8% of a shift of 0.5 eV. In five defects' cells, a cutoff of 600 eV or four k-points moved r²SCAN's shifts by at most 0.01 eV, or 2% of their mean size. Between gases, such shifts were within about 5% of those of PySCF with all electrons, though each metal had only two or three gases. No larger cell was tried, and no second code has repeated a film.", "lab_check": "Against hydroxyls' measured O 1s shifts in eight crystalline hydroxides and oxyhydroxides, r²SCAN's were 14% (0.16 eV) off on average, mostly too small, which passes our bar of 25%. LAK's and HSE06's were 12% off. In amorphous InGaZnO₄, ZnGa₂O₄ and ZnAl₂O₄, seven separations of O 1s from a metal's line, less the same in that metal's own oxide, were 92% (0.23 eV) off in r²SCAN, which misses that bar, though the sources themselves scatter by 0.1 to 0.3 eV. The shifts of metal–metal bonds in GaSe and InSe had the right sign and were 33% too small, but are too few for a test. No shift at a vacancy or a hydride was checked.", "series": "XPS shifts: added H atoms in amorphous In–Ga–Zn oxide (In:Ga:Zn = 10:1:1)", "cell": {"name": "cell 5, site 176", "atoms_with_no_defect": "In60 Ga6 Zn6 O105", "side_Å": 13.35, "film's_density_g/cm³": 6.57}, "charge": "−1", "hydrogen_is": "a hydroxyl", "atoms_within_4_Å_of_the_defect_or_described_below,_by_their_numbers_in_this_cell,_xyz_in_Å": "H 177: 0.00 0.00 0.00; O 106: -0.77 -0.54 0.30; O 90: 1.55 0.33 -0.67; Ga 63: 2.14 -0.75 0.83; In 8: 1.06 -1.37 -1.88; O 176: 1.16 -0.36 2.36; In 56: -0.94 -0.66 2.46; In 24: -2.59 0.81 0.24; O 133: 1.85 -2.38 0.00; O 145: -2.53 -0.68 -1.59; O 94: -1.78 1.34 2.23; In 46: 1.60 2.54 -1.01; Zn 66: -2.45 -2.12 -0.10; O 143: 1.16 2.96 1.04; Zn 69: -1.31 0.78 -3.06; O 86: -0.37 -0.89 -3.34; O 140: -2.95 -1.15 1.51; O 87: -0.05 2.18 -2.82; O 165: -0.10 -3.24 -1.96; In 40: -0.53 3.02 2.25; O 132: 3.59 0.07 1.58; In 11: -2.69 3.42 -0.60", "about_this_form": ["Its H is bonded as at charge +1, and metals nearby trap the two further electrons. Except in Ga-rich films with no In, such forms nearly always lie over their site's form at +1 in HSE06, even with the Fermi level at the conduction edge.", "The film doesn't go back once this defect is undone, so its changes include a lasting rearrangement."], "atoms": [{"line": "O 1s of atom 106", "is": "a hydroxyl's O", "neighbours_(and_how_many_O_each_metal_has)": "In at 2.17 Å (6 O), In at 2.27 Å (5 O), Zn at 2.34 Å (5 O); H at 0.986 Å", "from_the_defect_Å": 0.99, "in_the_perfect_film": "Zn at 1.99 Å (4 O), In at 2.03 Å (5 O), In at 2.08 Å (5 O)", "moved_from_there_Å": 2.92, "initial-state_shift_in_r²SCAN_eV": 0.45, "of_which_the_change_from_the_perfect_film_eV": 0.7, "shift_with_the_hole_eV": {"r²SCAN": 1.03, "LAK": 1.15, "HSE06": 1.01}}, {"line": "In 3d of atom 11", "is": "a metal with a share of the trapped electrons", "neighbours": "O at 2.13, 2.14, 2.15 and 2.33 Å; nearest metal In at 2.74 Å", "from_the_defect_Å": 4.39, "in_the_perfect_film": "O at 2.08, 2.10, 2.11, 2.13 and 2.24 Å; nearest metal In at 3.24 Å", "moved_from_there_Å": 0.25, "s_electrons_gained_in_r²SCAN": 0.11, "initial-state_shift_in_r²SCAN_eV": 0.23, "of_which_the_change_from_the_perfect_film_eV": 0.25, "shift_with_the_hole_eV": {"r²SCAN": -0.31, "LAK": -0.35, "HSE06": -0.33}}, {"line": "In 3d of atom 24", "is": "a metal with a share of the trapped electrons", "neighbours": "O at 2.15, 2.21, 2.27, 2.36 and 2.36 Å; nearest metal In at 2.74 Å", "from_the_defect_Å": 2.72, "in_the_perfect_film": "O at 2.03, 2.07, 2.09, 2.16 and 2.22 Å; nearest metal Zn at 3.10 Å", "moved_from_there_Å": 0.32, "s_electrons_gained_in_r²SCAN": 0.08, "initial-state_shift_in_r²SCAN_eV": 0.53, "of_which_the_change_from_the_perfect_film_eV": 0.61, "shift_with_the_hole_eV": {"r²SCAN": 0.0, "LAK": 0.0, "HSE06": -0.03}}], "other_atoms_within_4_Å": {"columns": "the atom (and its neighbours), its distance from the defect in Å, its initial-state shift in r²SCAN, and the change in that from the perfect film, in eV", "rows": ["O 90 (In2Ga) 1.72 0.37 0.32", "Ga 63 (4 O) 2.41 0.35 0.31", "In 8 (5 O) 2.56 0.25 0.19", "O 176 (In3Ga, was In2Ga) 2.65 0.20 0.09", "In 56 (6 O, was 5 O) 2.72 0.02 0.14", "O 133 (In3Ga) 3.01 0.37 0.24", "O 145 (In3Zn2, was In3Zn) 3.06 0.55 0.04", "O 94 (In4, was In3) 3.15 0.09 0.26", "In 46 (6 O) 3.16 0.40 0.29", "Zn 66 (5 O) 3.24 0.67 0.54", "O 143 (In2Zn, was In3Zn) 3.35 -0.18 0.08", "Zn 69 (4 O) 3.42 0.71 0.78", "O 86 (In3Zn) 3.48 0.35 0.15", "O 140 (In2GaZn) 3.51 0.33 -0.21", "O 87 (InZn3) 3.56 0.28 0.39", "O 165 (In4) 3.79 0.16 0.17", "In 40 (5 O) 3.80 0.01 -0.05", "O 132 (In3Ga) 3.92 0.30 0.01"]}, "initial-state_shifts_in_r²SCAN_of_the_cell's_104_O_other_than_a_hydroxyl's": {"mean_change_from_the_perfect_film_of_the_11_within_4_Å_eV": 0.14, "greatest_eV": {"here": 0.94, "at_the_same_sites_in_the_perfect_film": 0.67}, "number_over_+0.8_eV": {"here": 1, "at_the_same_sites_in_the_perfect_film": 0}}, "rough_addition_to_the_shifts_beside_the_defect_if_it_were_alone,_with_no_background_or_free_carriers,_as_a_point_charge_in_the_film's_calculated_static_permittivity_eV": -0.17, "mean_seconds_for_one_hole_on_16_vCPUs,_with_the_last_two_starting_from_r²SCAN's_orbitals": {"the start in PBEsol": 232, "r²SCAN": 389, "LAK": 449, "HSE06": 2576}, "run_times": ["r²SCAN ground state, with core levels and field gradients, in VASP, 2 runs (177 to 178 atoms): 813 to 831 s each on 16 vCPUs (AMD EPYC).", "single points with a core hole in r²SCAN, then LAK, then HSE06, in VASP, 3 runs (178 atoms): 3,025 to 3,983 s each on 16 vCPUs (AMD EPYC, Intel Xeon).", "LAK ground state, with core levels and field gradients, in VASP (178 atoms): 743 s on 16 vCPUs (Intel Xeon).", "HSE06 ground state, with core levels and field gradients, in VASP (178 atoms): 4,241 s on 16 vCPUs (AMD EPYC)."]}